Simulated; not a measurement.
{"molecule": "Nb(NH2)2", "what": "The cross section and rate for the ionisation of diamidoniobium by electrons, with its polarisability, in the gas", "formula": "H4N2Nb", "ligands": {"NH2": "amido"}, "about": "Each species is calculated as one molecule in vacuum, in its lowest form found. Molecules are chosen to fill series, and some have never been made.", "series": ["The ions of M(NH2)2, in the gas", "The ions of NbX2, in the gas", "The ions of Nb(NH2)ₙ, in the gas"], "method": {"structure": "The lowest form found of the neutral, a quartet, from starts that the learned potential OrbMol-v2 proposed. It was relaxed in ωB97X-D3(BJ), in PySCF.", "cross_section": "The binary-encounter-Bethe (BEB) model of Kim and Rudd (Phys. Rev. A 50, 3954), a formula with no fitted constant, on the binding and kinetic energies of Hartree–Fock orbitals from PySCF 2.15.1. Those are in def2-TZVP. The level with the largest share (97%) of the orbital that ωB97X-D3(BJ)'s ion lacks is moved to ωB97M-V's vertical ionisation energy, as is any that lies above that, and the others keep Hartree–Fock's energies, which are often too deep. The rates depend strongly on those levels, so they're rougher than the peak. It's the total over all the ions that a collision gives, but leaves out excitation followed by autoionisation. Orbitals of like energies are listed together. Atoms beyond Ne have that basis uncontracted, and SBKJC core potentials, after Huo and Kim (Chem. Phys. Lett. 319, 576). Ionisation from those cores is left out.", "on_G₀W₀'s_levels": "The same sum, on ωB97X-D3(BJ)'s orbitals in that basis, with their binding energies from PySCF's G₀W₀ (density-fitted, by analytic continuation), and with no level moved. Each estimates a band of the photoelectron spectrum, without spin–orbit coupling, though beyond about 20 eV a real band often breaks up into satellites. Levels that DFT puts deeper than 40 eV only keep DFT's energies, and are marked so. A level's make-up is Löwdin's, in the free atoms' orbitals. Each spin has levels of its own, which only roughly stand for the ion's multiplets.", "dipole_and_polarisability": "ωB97M-V without its VV10 term, in PySCF, with all electrons in x2c-TZVPPall and diffuse functions. The polarisability is the electronic part alone, from the dipole in small static fields."}, "checks_against_measurements": ["On 1 measured peak cross section of a transition metal's compound, BEB on Hartree–Fock's levels is off by 0.30 Å² (2.0%), but that is too few to judge. BEB on G₀W₀'s levels is off by 9.7%.", "The rates, and the cross sections away from the peak, aren't checked.", "On 23 measured first photoelectron bands of transition metals' compounds (mostly closed shells), G₀W₀ is off by a mean of 0.25 eV (2.6%) and at most 0.7 eV, which passes the limit of 5% that was set beforehand. Their deeper levels aren't checked.", "On 16 measured polarisabilities (of hydrides, halides, three metallocenes and OsO4), ωB97M-V is off by a mean of 0.31 Å³ (3.6%), which passes the limit of 6% that was set beforehand, as do its trends. It had no case like this one, so this counts as unchecked."], "vertical_ionisation_energy_eV": {"ωB97M-V": 6.65, "PBE0-D3(BJ)": 6.79, "r²SCAN-D4": 6.73, "B2GP-PLYP-D3(BJ)": 6.74, "CCSD(T)": 6.86}, "Hartree–Fock_orbitals_[binding_eV,kinetic_eV,electrons]": [[7.3, 22.4, 1, "moved to the ionisation energy"], [8.3, 42.5, 1], [8.8, 44.8, 1], [10.3, 37.6, 1], [10.6, 35.9, 1], [10.6, 39.8, 1], [11.1, 39.0, 1], [13.5, 46.2, 2], [14.8, 41.8, 2], [17.1, 34.8, 4], [29.3, 50.4, 3], [29.8, 50.5, 1], [42.2, 46.4, 2], [44.3, 44.5, 1], [46.8, 44.7, 3], [72.7, 31.1, 1], [75.6, 30.6, 1], [422.2, 601.9, 4]], "BEB_cross_section_Å²": {"8 eV": 0.299, "10 eV": 0.955, "12 eV": 1.89, "15 eV": 3.35, "20 eV": 5.64, "30 eV": 8.49, "50 eV": 10.6, "70 eV": 11.0, "100 eV": 10.6, "200 eV": 8.34, "500 eV": 4.89, "1000 eV": 2.97}, "its_peak": {"eV": 69, "Å²": 11.0}, "BEB_rate_coefficient_for_Maxwellian_electrons_m³_per_s": {"kT = 2 eV": {"value": 1.1e-15, "with_the_methods'_highest_and_lowest_ionisation_energies": [1e-15, 1.1e-15]}, "kT = 3 eV": {"value": 5.6e-15, "with_the_methods'_highest_and_lowest_ionisation_energies": [5.3e-15, 5.6e-15]}, "kT = 5 eV": {"value": 2.5e-14, "with_the_methods'_highest_and_lowest_ionisation_energies": [2.4e-14, 2.5e-14]}, "kT = 10 eV": {"value": 9.6e-14, "with_the_methods'_highest_and_lowest_ionisation_energies": [9.4e-14, 9.6e-14]}}, "on_G₀W₀'s_levels": {"G₀W₀_levels_[binding_eV,kinetic_eV,electrons,make-up]": [[6.7, 42.9, 1, "87% Nb 4d"], [6.9, 23.0, 1, "52% Nb 5s, 40% Nb 4d"], [6.9, 43.8, 1, "96% Nb 4d"], [9.5, 39.5, 2, "90% N 2p"], [10.0, 38.7, 2, "80% N 2p"], [12.3, 47.7, 2, "70% N 2p"], [13.4, 42.9, 2, "69% N 2p"], [16.1, 35.6, 4, "64% N 2p, 31% H 1s"], [25.6, 51.2, 4, "61% N 2s, 30% H 1s"], [38.2, 45.9, 2, "100% Nb 4p"], [40.6, 44.8, 2, "98% Nb 4p", "DFT's"], [41.1, 44.9, 2, "97% Nb 4p", "DFT's"], [64.7, 31.1, 1, "98% Nb 4s", "DFT's"], [66.1, 31.0, 1, "98% Nb 4s", "DFT's"], [391.2, 601.4, 4, "100% N 1s", "DFT's"]], "BEB_cross_section_Å²": {"8 eV": 0.555, "10 eV": 1.54, "12 eV": 2.81, "15 eV": 4.64, "20 eV": 7.27, "30 eV": 10.4, "50 eV": 12.6, "70 eV": 12.9, "100 eV": 12.3, "200 eV": 9.57, "500 eV": 5.56, "1000 eV": 3.36}, "its_peak": {"eV": 66, "Å²": 12.9}, "BEB_rate_coefficient_for_Maxwellian_electrons_m³_per_s": {"kT = 2 eV": 1.7e-15, "kT = 3 eV": 8.1e-15, "kT = 5 eV": 3.3e-14, "kT = 10 eV": 1.2e-13}, "agreement": "Its first level, at 6.69 eV, is within 1% of ωB97M-V's vertical ionisation energy without its spin–orbit shift. Its peak is 18% above that on Hartree–Fock's levels, and its rate at kT = 3 eV is 45% above theirs."}, "in_ωB97M-V": {"dipole_moment_D": 0.35, "mean_polarisability_Å³": 12.2}, "atoms_in_ωB97X-D3(BJ)_Å": "Nb 0.000 0.000 0.000; N -1.691 -1.038 -0.117; H -2.073 -1.283 -1.026; H -2.362 -1.295 0.592; N 0.872 1.192 1.331; H 1.879 1.321 1.310; H 0.508 1.638 2.160", "run_times": ["ωB97X-D3(BJ) relaxations of a neutral species, with its vibrations, and its single points in four functionals and with spin–orbit coupling, and its ions at that structure, its Hartree–Fock orbitals and its dipole in small fields, in PySCF (7 atoms): 848 s on 4 vCPUs (AMD EPYC).", "ωB97X-D3(BJ) single points of a neutral and its cation, with the neutral's Hartree–Fock orbitals and G0W0 levels, in PySCF (7 atoms): 24 s on 4 vCPUs (AMD EPYC)."]}